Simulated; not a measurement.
{"formula": "C4H6NiO6", "space_group": "P2_1/c", "property": "electric field gradients and quadrupole couplings", "method": {"name": "r²SCAN+U+rVV10 (U = 2.4 eV on Ni)", "program": "our DFT code", "known_error": "In our tests on 74 crystals, none a known magnet or with a U, 83 quadrupole couplings lay typically 10% from the measured ones, but small ones can be far off, and in four salts with nearly degenerate d orbitals Fe's Mössbauer splittings were mostly 1.6 to 3 times too large."}, "notes": ["The gradients are for atoms at rest. Vzz is the tensor's principal value of largest size. A coupling is the size of eQVzz/h, for the isotope's tabulated quadrupole moment Q (Stone, IAEA, INDC(NDS)-0833, 2021). A site's number counts its element's sites in the structure's order.", "The gradient at Ni is less sure than the known error says. In our repeats of gradients over 0.3 × 10²¹ V/m² that passed our other checks, our DFT code's and VASP's sizes differed by over a quarter at 17 of 48 sites of Ni and 12 of 44 of Ir, against 4% of all others.", "The gradients are those of the magnetic state, whose order, uneven filling of the orbitals or slight distortion can give a site a gradient or an asymmetry that the structure's symmetry forbids. Where it makes a site's atoms differ, the largest is given. An NQR line leaves out the hyperfine field of that order, which would split it.", "Our tests had no ²H. Where water or a CH₃, NH₃ or NH₄ group turns, a measured coupling is an average, and can be far smaller.", "The remaining notes are on the crystal's structure and ground state.", "In our tests on oxides of divalent Mn or Ni, the gap in r²SCAN with a U was mostly too narrow, by up to 1.8 eV.", "r²SCAN+U+rVV10 can choose the wrong magnetic order, or give one to a crystal that really has none."], "caution": "Some of these results are doubtful; see the notes after them.", "values": {"sites": {"Ni": {"Vzz_1e21_V_per_m2": -3.18, "asymmetry": 0.55, "isotope": "61Ni", "quadrupole_coupling_size_MHz": 12.5, "highest_NQR_line_MHz": 6.53}, "H1": {"Vzz_1e21_V_per_m2": 2.67, "asymmetry": 0.08, "isotope": "2H", "quadrupole_coupling_size_MHz": 0.184, "highest_NQR_line_MHz": 0.142}, "H2": {"Vzz_1e21_V_per_m2": 2.6, "asymmetry": 0.09, "isotope": "2H", "quadrupole_coupling_size_MHz": 0.179, "highest_NQR_line_MHz": 0.138}, "H3": {"Vzz_1e21_V_per_m2": 2.79, "asymmetry": 0.17, "isotope": "2H", "quadrupole_coupling_size_MHz": 0.193, "highest_NQR_line_MHz": 0.153}, "C1": {"Vzz_1e21_V_per_m2": 3.99, "asymmetry": 0.39}, "C2": {"Vzz_1e21_V_per_m2": 4.06, "asymmetry": 0.28}, "O1": {"Vzz_1e21_V_per_m2": 10.4, "asymmetry": 0.96, "Vzz_axis": "towards a neighbouring C", "isotope": "17O", "quadrupole_coupling_size_MHz": 6.45, "highest_NQR_line_MHz": 1.72}, "O2": {"Vzz_1e21_V_per_m2": -11.5, "asymmetry": 0.67, "Vzz_axis": "at 85° to its shortest bond (to C)", "isotope": "17O", "quadrupole_coupling_size_MHz": 7.09, "highest_NQR_line_MHz": 1.98}, "O3": {"Vzz_1e21_V_per_m2": -15.5, "asymmetry": 0.95, "Vzz_axis": "at 82° to the line to its nearest atom, an H", "isotope": "17O", "quadrupole_coupling_size_MHz": 9.61, "highest_NQR_line_MHz": 2.56}}}, "structure": {"cell": {"a": 4.978, "b": 6.894, "c": 8.951, "beta": 108.45}, "sites": [["Ni", "2a", 0, 0, 0], ["H", "4e", 0.2088, 0, 0.4163], ["H", "4e", 0.3472, 0.1851, 0.3234], ["H", "4e", 0.4695, 0.198, 0.0668], ["C", "4e", 0.0985, 0.7026, 0.2162], ["C", "4e", 0.1988, 0.1548, 0.3879], ["O", "4e", 0.1984, 0.617, 0.3473], ["O", "4e", 0.239, 0.6739, 0.6691], ["O", "4e", 0.265, 0.2332, 0.0289]], "relaxed_in": "r²SCAN+U+rVV10 (U = 2.4 eV on Ni)", "starting_structure": "a measured one from the Crystallography Open Database"}, "ground_state": {"method": "r²SCAN+U+rVV10", "program": "our DFT code", "energy_above_hull_meV_per_atom": 146, "magnetic_order": "antiferromagnetic"}, "notes_on_the_results": {"notes": ["By Löwdin's projections, O1's p orbital along the axis of Vzz holds 1.46 electrons, and the two across it 1.71 each on average; O2's p orbital along the axis of Vzz holds 1.81 electrons, and the two across it 1.53 each on average; O3's p orbital along the axis of Vzz holds 1.91 electrons, and the two across it 1.51 each on average. These counts move charge from anions to cations, so they compare only between sites with like neighbours, and to about 0.03 electron. In our tests such counts followed large changes of a gradient, but not always those of about 10%.", "Where the asymmetry is near 1, Vzz's sign and axis say little.", "The remaining notes are on the crystal's structure and ground state.", "Its volume ends 10% smaller and its cell's b ends 10% shorter than in the measured structure from which it began. The calculation leaves out thermal and zero-point expansion."]}, "run_times": {"this_property": ["Our DFT code, r²SCAN+U+rVV10 single point with electric field gradients (34 atoms, 144 k-points, spin-polarised): 60 s on 16 vCPUs (AMD EPYC).", "Our DFT code, r²SCAN+U+rVV10 single point (34 atoms, 144 k-points, spin-polarised): 69 s on 16 vCPUs (AMD EPYC).", "Together these used 34 vCPU-minutes."]}}